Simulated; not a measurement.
{"formula": "Mg6RuO8", "space_group": "Fm-3m", "property": "magnetic ordering temperature, exchange couplings and magnons", "method": {"name": "r²SCAN linear response, with a classical Monte Carlo", "program": "The DFT code and UppASD 6.0.2", "known_error": "On insulators it came within a fifth of the measured ordering temperature for 10 of 16 in our first test, but within a quarter for only 3 of 11 in a second, where it gave 0.5 to 5 times the measured one."}, "notes": ["The spins are turned slightly, with all the electrons free to relax, and the energy is mapped on E = −Σ J e·e over pairs of unit vectors, so a positive J favours parallel spins.", "The magnons are from linear spin-wave theory without anisotropy.", "The response is on a k-mesh of 108 points, with 312 empty bands and a smearing of 0.05 eV.", "The Curie–Weiss temperature is much rougher than an ordering temperature, and can have the wrong sign where couplings compete.", "A coupling's neighbours are the number of such pairs that an atom of its first site has, on average.", "With the same couplings, quantum spins S would have mean-field and Curie–Weiss temperatures (S + 1)/S times as large as these classical ones.", "An element's sites are numbered as they come in the structure.", "The remaining notes are on the crystal's structure and ground state.", "r²SCAN can choose the wrong magnetic order, or give one to a crystal that really has none."], "caution": "Some of these results are doubtful; see the notes after them.", "values": {"neel_temperature_K": 5.2, "mean_field_temperature_K": 14, "curie_weiss_temperature_K": -41, "model_keeps_the_order": true, "magnon_bandwidth_meV": 10, "fastest_magnon_speed_km_per_s": 6.4, "slowest_magnon_speed_km_per_s": 4.1, "mean_spins_with_what_they_induce_μB": {"Ru": 1.97}, "chief_couplings": [{"pair": "Ru–Ru", "distance_Å": 5.97, "neighbours": 8, "spins": "opposed", "J_meV": -1.22}, {"pair": "Ru–Ru", "distance_Å": 5.97, "neighbours": 4, "spins": "parallel", "J_meV": -0.23}, {"pair": "Ru–Ru", "distance_Å": 8.45, "neighbours": 6, "spins": "parallel", "J_meV": 0.02}]}, "structure": {"cell": {"a": 8.447}, "sites": [["Mg", "24d", 0, 0.25, 0.25], ["Ru", "4a", 0, 0, 0], ["O", "8c", 0.25, 0.25, 0.25], ["O", "24e", 0.2369, 0, 0]], "relaxed_in": "r²SCAN", "starting_structure": "a calculated one, made by putting other elements into a structure from the Materials Project or the Crystallography Open Database and relaxing it with the learned potential PET-OMat"}, "ground_state": {"method": "r²SCAN", "program": "dft", "energy_above_hull_meV_per_atom": 38, "magnetic_order": "antiferromagnetic"}, "notes_on_the_results": {"notes": ["In this calculation it is an insulator. That is judged on a k-mesh, between whose points so narrow a gap may close. The moment on O2 (0.10 μB) counts as induced, and not as a spin.", "All of one atom's couplings add up to: Ru +8.94 meV. In such a sum each counts as positive where it favours this order. The model fades them out between 7 and 14 Å, and each sum is of the faded ones, though the chief couplings are given whole. Pairs that the crystal's symmetry relates have different couplings in this order, which no Heisenberg model on a rigid lattice would give. One cause may be that the order strains the cell, so that the pairs' lengths differ from those listed by up to 0.06 Å. The couplings are therefore averaged for all but the magnons, and then add up to: Ru +3.68 meV. In the model, parallel spins lie 7.1 meV per spin above this order, with the structure held.", "In the model this order is stable against every small turn, so no spiral, canting or other order lies lower.", "Couplings that oppose this order cancel 49% of those that favour it. The Monte Carlo's figure is sensitive to errors in that share.", "In our tests this response put near neighbours' couplings up to about 4 meV too far in favour of the order that it started from. With couplings as weak as these, that can decide whether the order is stable, and raise its temperature.", "The remaining notes are on the crystal's structure and ground state.", "In its magnetic order, a distortion strains the crystal by up to 0.7% and shifts atoms by up to 0.03 Å, which is averaged out in the structure that is given.", "Without a U, the gap in r²SCAN of a compound with moments on an open d shell can be several times too narrow.", "The ground state leaves out spin–orbit coupling, which is strong on Ru, and can change or remove the moments, and with them the order and any gap."]}, "run_times": {"this_property": ["r²SCAN single point (30 atoms, 64 k-points, spin-polarised, light settings): 9 s on 4 vCPUs (AMD EPYC).", "r²SCAN single point with exchange couplings (30 atoms, 108 k-points, spin-polarised): 4.4 min on 16 vCPUs (AMD EPYC).", "UppASD, classical Heisenberg Monte Carlo temperature scan with the model's ground state and spin waves (2 spins and 78 couplings per cell, supercells of some thousands of spins): 25 s on 16 vCPUs (Intel Xeon).", "Together these used 78 vCPU-minutes."]}}